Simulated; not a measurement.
{"formula": "AlOCl", "space_group": "Pmmn", "property": "relaxed structure and ground state", "method": {"name": "revPBE", "program": "dft", "in_general": "The crystal is relaxed with density functional theory in a plane-wave PAW code, using revPBE, a GGA functional, with spin. DFT starts from a learned potential's guess (PET-MAD or PET-OMat) where that lies near the starting structure, and from the starting structure too where the guess goes far. A few collinear magnetic orders are tried wherever a moment survives, and the relaxation keeps the starting symmetry unless such an order lowers it. All this is at 0 K, for perfectly ordered crystals, without zero-point energy, spin–orbit coupling, a Hubbard U or long-range dispersion forces."}, "caution": "Some of these results are doubtful; see the notes after them.", "values": {"volume_Å3_per_atom": 19.87, "density_g_per_cm3": 2.18, "formation_energy_eV_per_atom": -2.22, "band_gap_eV": 5.58, "least_direct_gap_eV": 5.85, "magnetic_order": "none"}, "structure": {"origin_choice": 2, "cell": {"a": 3.192, "b": 3.69, "c": 10.122}, "sites": [["Al", "2a", 0.25, 0.25, 0.0824], ["O", "2b", 0.25, 0.75, 0.0382], ["Cl", "2b", 0.25, 0.75, 0.7499]], "relaxed_in": "revPBE", "starting_structure": "a calculated one from the Materials Project", "before_relaxation": {"space_group": "Pmmn", "origin_choice": 2, "cell": {"a": 3.141, "b": 3.619, "c": 7.926}, "sites": [["Al", "2a", 0.25, 0.25, 0.1036], ["O", "2b", 0.25, 0.75, 0.0486], ["Cl", "2b", 0.25, 0.75, 0.6856]]}}, "notes_on_the_results": {"notes": ["Relaxed AlOCl: space group Pmmn, 6 atoms in the primitive cell, 19.87 Å³ per atom, 2.18 g/cm³", "Neighbours: Al has 4 O (2 at 1.90 and 2 at 2.01 Å) and 2 Cl at 2.33 Å [AlO₄Cl₂ octahedron, angles 82 to 105°]. O has 4 Al (2 at 1.90 and 2 at 2.01 Å). Cl has 2 Al at 2.33 Å (86° apart). The shortest Al–Al distance is 2.95 Å.", "The strongest bonds, judged by their lengths, form layers, and the shortest contact between those is Cl–Cl at 5.62 Å.", "DFT ends in this structure from a learned potential's guess, which lay near the starting structure.", "Formation energy: −2.220 eV per atom, from fcc Al (space group Fm-3m), O₂ molecules and Cl₂ molecules.", "Magnetism: no moments survive from a start with parallel spins.", "Band gap (revPBE): 5.58 eV, indirect, from a point near k = (0.46, 0, 0.11) to Γ. The least direct gap is 5.85 eV, at Γ. Here k is in the reciprocal axes of the conventional cell."], "on_the_method": {"caveats": ["Its layers, chains or molecules are all but unbound in this functional, so its volume probably depends on where the relaxation stopped."]}}, "run_times": {"this_calculation": ["revPBE single point (6 atoms, 100 k-points, spin-polarised): 7 s on 4 vCPUs (Intel Xeon).", "revPBE relaxation, 3 runs (6 atoms): from 6 s (72 k-points, 2 steps) to 16 s (100 k-points, 13 steps) on 4 vCPUs (Intel Xeon), summing to 33 s.", "revPBE single point with band energies, 3 runs (6 atoms, 72 k-points): from 4 s (bands at 7 k-points) to 8 s (bands at 121 k-points) on 4 vCPUs (Intel Xeon), summing to 17 s.", "Together these used 3.8 vCPU-minutes."]}}